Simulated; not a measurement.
{"formula": "ErMn2Ge2", "space_group": "I4/mmm", "property": "plasma frequency and Fermi velocity", "method": {"name": "r²SCAN", "program": "Our DFT code and BoltzTraP2 26.3.1", "known_error": "In our tests on 28 metals, its plasma frequencies missed the measured ones by 13% in the median and were mostly too high, most of all in the magnets Fe and FeSn, at 1.7 and 2.6 times the measured."}, "notes": ["BoltzTraP2 interpolated the bands from 429 irreducible k-points. The sums over the Fermi surface are at 300 K, without spin–orbit coupling. The plasma frequency is Drude's, unscreened. All electrons are taken to have one mean free path λ, which isn't calculated. Correlations that make electrons heavier are left out.", "These are the figures of the magnetic order that is given, and can change much with that order.", "The remaining notes are on the crystal's structure and ground state.", "Er is calculated as trivalent, with its 4f electrons held in the core, so their moment and levels are left out. Its PAW file is pslibrary's, regenerated with an added f projector that was set by agreement with VASP.", "r²SCAN can give a metal moments that are too large, or that the real one lacks, and can choose the wrong order.", "r²SCAN's large moments on Mn made several metals' volumes over 5% too large in our tests."], "caution": "The crystal's structure or ground state is in some doubt; see the notes after the results.", "structure": {"cell": {"a": 4.044, "c": 10.847}, "sites": [["Er", "2a", 0, 0, 0], ["Mn", "4d", 0, 0.5, 0.25], ["Ge", "4e", 0, 0, 0.3851]], "relaxed_in": "r²SCAN", "starting_structure": "a calculated one from the Materials Project"}, "values": {"plasma_frequency_eV": 1.78, "rms_fermi_velocity_1e5_m_per_s": 1.97, "resistivity_times_mean_free_path_1e-16_ohm_m2": 35.2, "lowest_plasma_frequency_eV": 1.63, "highest_plasma_frequency_eV": 2.05, "resistivity_times_mean_free_path_along_best_axis_1e-16_ohm_m2": 32.7, "resistivity_times_mean_free_path_along_worst_axis_1e-16_ohm_m2": 36.6}, "ground_state": {"method": "r²SCAN", "program": "our DFT code", "energy_above_hull_meV_per_atom": 0, "magnetic_order_without_4f_moments": "antiferromagnetic"}, "notes_on_the_results": {"notes": ["The plasma frequency is 1.63 eV in the ab plane and 2.05 along c, with a root mean square of 1.78. On their own k-mesh, these sums have 0.56 states per eV and atom at the Fermi level.", "The resistivity times λ is 36.6 × 10⁻¹⁶ Ω m² in the ab plane and 32.7 along c, with a harmonic mean of 35.2.", "The remaining notes are on the crystal's structure and ground state.", "In its magnetic order, a distortion shifts atoms by up to 0.03 Å, which is averaged out in the structure that is given."]}, "run_times": {"this_property": ["Our DFT code, r²SCAN single point with band energies, 7 runs (20 atoms, 400 k-points, spin-polarised): from 44 s (bands at 40 k-points) to 2.4 min (bands at 320 k-points) on 16 vCPUs (AMD EPYC), summing to 11 min.", "BoltzTraP2, band interpolation and Boltzmann transport, 4 runs (20 atoms): from 4 s (28 bands, 40 irreducible k-points) to 9 s (28 bands, 429 irreducible k-points) on 4 vCPUs (AMD EPYC), summing to 23 s.", "Together these used 3.0 vCPU-hours."]}}